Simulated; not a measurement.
{"material": "amorphous C₆₀Si₄₀ at 2.815 g/cm³", "nominal_atomic_percent": {"C": 60.0, "Si": 40.0}, "how_its_cells_were_made": "Learned potentials (NEPs) cooled 6 melts of about 100 atoms (starting temperature 4000 to 4300 K) at 9.1 to 570 K/ps, at the stated density. Of several coolings of each, the amorphous one of lowest energy was annealed by the learned potential PET-MAD. The amorphous ones were 6 from the NEP fitted to PBEsol. VASP, in r²SCAN+rVV10 without spin, then relaxed each glass's atoms at 0 K. Springs hindered gas molecules from forming while it was hot. The density is an input. So fast a quench leaves far more dangling bonds than a real film has, and the composition may really crystallise or unmix.", "cell": "Number 2 of 6. One cell's values scatter about the glass's.", "atoms_in_the_cell": {"C": 60, "Si": 40}, "structure": {"method": "A learned potential's quench, last relaxed in r²SCAN+rVV10 by our DFT code.", "cubic_cell_side_angstrom": 10.284, "positions_angstrom": {"C": [[7.35, 2.12, 9.9], [0.54, 1.63, 1.01], [4.48, 1.35, 8.34], [2.64, 8.0, 4.11], [0.05, 3.51, 4.53], [9.0, 1.22, 6.44], [2.5, 9.5, 1.47], [7.33, 6.06, 7.41], [3.29, 2.04, 1.95], [1.72, 6.64, 4.23], [4.47, 4.47, 0.14], [8.03, 3.03, 9.12], [9.26, 8.47, 7.62], [9.79, 8.52, 9.04], [8.35, 1.34, 3.67], [3.21, 1.47, 9.26], [6.67, 5.96, 8.84], [2.0, 5.69, 1.33], [1.91, 8.7, 8.42], [1.74, 6.11, 5.67], [2.94, 8.6, 5.44], [7.27, 8.76, 5.6], [2.26, 6.33, 8.57], [3.52, 6.92, 9.21], [1.06, 7.29, 6.53], [3.42, 8.61, 8.91], [2.63, 1.57, 4.88], [3.73, 4.48, 4.06], [0.03, 4.22, 7.54], [6.03, 2.56, 2.34], [0.92, 6.8, 1.55], [5.74, 6.14, 2.31], [4.16, 9.2, 5.9], [4.71, 4.47, 7.05], [4.79, 9.94, 3.33], [4.82, 7.26, 1.68], [0.8, 8.72, 9.45], [1.36, 0.85, 4.13], [0.34, 1.45, 10.05], [5.18, 6.53, 5.26], [8.78, 6.25, 3.73], [1.65, 8.81, 6.09], [1.55, 9.72, 7.29], [9.8, 7.37, 6.58], [7.78, 4.77, 1.28], [1.54, 4.34, 0.48], [1.68, 7.33, 7.86], [6.85, 7.44, 9.33], [9.86, 8.67, 3.75], [2.49, 2.38, 6.26], [8.36, 0.73, 2.44], [7.88, 8.12, 1.44], [6.48, 9.91, 7.85], [8.71, 3.75, 1.98], [9.44, 5.94, 9.38], [0.21, 1.39, 8.7], [5.36, 10.18, 0.45], [5.68, 1.57, 5.54], [6.9, 4.24, 4.63], [1.09, 3.69, 3.32]], "Si": [[1.99, 1.28, 7.81], [2.24, 5.24, 3.15], [9.87, 1.63, 4.74], [4.46, 2.57, 6.85], [7.65, 2.21, 1.51], [6.12, 8.35, 0.63], [2.9, 2.9, 3.58], [9.19, 9.31, 2.13], [6.29, 5.23, 6.18], [0.15, 6.95, 3.18], [4.87, 5.38, 8.76], [8.01, 4.83, 9.75], [4.99, 1.0, 2.01], [1.13, 9.32, 4.38], [0.29, 3.49, 1.63], [9.17, 5.83, 7.52], [5.88, 4.34, 1.42], [7.62, 6.43, 2.24], [5.4, 5.3, 3.87], [7.34, 8.21, 7.61], [5.59, 8.32, 5.03], [8.76, 7.76, 4.96], [3.72, 8.58, 2.65], [6.63, 2.47, 4.13], [7.15, 0.36, 6.25], [1.86, 0.84, 2.16], [1.08, 4.1, 6.03], [6.12, 0.8, 9.26], [4.28, 0.51, 4.84], [3.65, 5.49, 5.76], [3.66, 6.2, 0.63], [3.12, 3.07, 0.31], [9.29, 2.62, 7.8], [0.96, 8.53, 0.99], [0.84, 5.1, 9.15], [8.69, 4.4, 3.89], [9.96, 10.23, 7.5], [8.62, 7.53, 10.06], [4.57, 9.69, 7.67], [3.52, 9.98, 10.24]]}}, "density": {"method": "It's an input.", "g_per_cm3": 2.81}, "pressure": {"method": "The static pressure at that density, in r²SCAN+rVV10 by our DFT code.", "known_error": "It was within 1.5 GPa of VASP's in 19 films. It depends on the quench, and isn't a prediction of a deposited film's stress.", "gpa": -7.6}, "thermal_conductivity": {"method": "Calculated by the harmonic theory of Allen and Feldman, in r²SCAN+rVV10 without spin, by our plane-wave PAW DFT code. That relaxed the cell's atoms again at its volume, to 0.003 eV/Å, and found its force constants by perturbation theory, at 500 eV and the k-point (¼, ¼, ¼). They were interpolated to 4×4×4 wavevectors, with the long-ranged forces of the Born charges. A mode's diffusivity sums its couplings to the others by the heat flux, and we gave that sum's delta function a Gaussian's standard deviation of 1.8 meV, which is four spacings of the lower half of the modes. The modes have Bose–Einstein statistics, and the structure is frozen at every temperature. Anharmonicity, the long free paths of sound waves, any electrons' heat and a film's interfaces are left out.", "known_error": "It failed its check, and can read far too low. For 17 films of silicon nitride, silicon and carbon at room temperature, it gave a median 0.7 of the measured value, and 0.4 to 1.0 for eight in ten. It told them apart no better than one constant does. Hydrogenated silicon came out at a third of the measured value, and a bulk diamond-like carbon at under a tenth. Three carbon films read 0.8 to 1.5 at room temperature, and 0.4 to 0.9 at 100 K.", "cautions": ["Some of these results are doubtful; see the notes after them."], "at_300_k_w_per_m_k": 1.43, "along_x_y_and_z_at_300_k_w_per_m_k": [1.45, 1.34, 1.5], "by_temperature_w_per_m_k": {"100 K": 0.555, "150 K": 0.895, "200 K": 1.14, "250 K": 1.31, "300 K": 1.43, "400 K": 1.58, "500 K": 1.66, "600 K": 1.71}, "notes_on_the_results": {"cautions": ["In this cell, halving or doubling the Gaussian changes the value at 300 K by 16%.", "In this cell, halving or doubling the Gaussian changes the value at 100 K by 32%."]}}, "dielectric_response": {"method": "Perturbation theory in r²SCAN+rVV10 by our DFT code, on a shifted 2×2×2 mesh, with the ions' part from the harmonic modes at Γ. One soft mode can dominate that part in a cell.", "known_error": "These weren't checked against measurements, and defect levels in a quenched cell's gap can inflate them. In 16 cells the electronic constant was a median 7% above that of a method in VASP, and the static one 11%.", "electronic_dielectric_constant": 8.78, "static_dielectric_constant": 12.8, "mean_born_charges_e": {"C": -1.78, "Si": 2.67}}, "run_times": ["r²SCAN+rVV10 relaxation, perturbation theory with a field and Allen–Feldman sums in our DFT code (100 atoms): 530 s on 16 vCPUs (AMD EPYC)."]}